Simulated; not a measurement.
{"formula": "RbAcCuO3", "space_group": "C2/m", "property": "magnetic ordering temperature, exchange couplings and magnons", "method": {"name": "r²SCAN linear response, with a classical Monte Carlo", "program": "The DFT code and UppASD 6.0.2", "known_error": "On insulators it came within a fifth of the measured ordering temperature for 10 of 16 in our first test, but within a quarter for only 3 of 11 in a second, where it gave 0.5 to 5 times the measured one."}, "notes": ["The spins are turned slightly, with all the electrons free to relax, and the energy is mapped on E = −Σ J e·e over pairs of unit vectors, so a positive J favours parallel spins.", "The response is on a k-mesh of 48 points, with 252 empty bands and a smearing of 0.05 eV.", "The response leaves out the U with which the crystal was relaxed.", "The Curie–Weiss temperature is much rougher than an ordering temperature, and can have the wrong sign where couplings compete.", "A coupling's neighbours are the number of such pairs that an atom of its first site has, on average.", "With the same couplings, quantum spins S would have mean-field and Curie–Weiss temperatures (S + 1)/S times as large as these classical ones.", "On Cu, r²SCAN's magnons are probably too high, as Sr₂CuO₂Cl₂'s are by over half.", "The values leave out spin–orbit coupling.", "The remaining notes are on the crystal's structure and ground state.", "In our tests on ten oxides and oxychlorides of divalent Cu, the gap in r²SCAN with a U missed measured ones by 0.4 eV on average, and was from 1.0 too narrow to 0.4 too wide.", "r²SCAN+U can choose the wrong magnetic order, or give one to a crystal that really has none."], "caution": "Some of these results are doubtful; see the notes after them.", "values": {"neel_temperature_K": null, "mean_field_temperature_K": 433, "curie_weiss_temperature_K": -324, "model_keeps_the_order": true, "magnon_bandwidth_meV": 455, "fastest_magnon_speed_km_per_s": 280, "mean_spins_with_what_they_induce_μB": {"Cu": 0.55}, "chief_couplings": [{"pair": "Cu–Cu", "distance_Å": 3.38, "neighbours": 1, "spins": "opposed", "J_meV": -0.6}, {"pair": "Cu–Cu", "distance_Å": 4.05, "neighbours": 2, "spins": "opposed", "J_meV": -48.3}, {"pair": "Cu–Cu", "distance_Å": 4.41, "neighbours": 1, "spins": "opposed", "J_meV": -0.09}, {"pair": "Cu–Cu", "distance_Å": 7.14, "neighbours": 4, "spins": "half opposed", "J_meV": -0.02}, {"pair": "Cu–Cu", "distance_Å": 8.11, "neighbours": 2, "spins": "parallel", "J_meV": 7.6}]}, "structure": {"cell": {"a": 13.683, "b": 4.054, "c": 7.779, "beta": 106.2}, "sites": [["Rb", "4i", 0.138, 0, 0.0634], ["Cu", "4i", 0.4917, 0, 0.7128], ["Ac", "4i", 0.1506, 0, 0.5863], ["O", "4i", 0.0082, 0, 0.3015], ["O", "4i", 0.3429, 0, 0.6302], ["O", "4i", 0.3614, 0, 0.223]], "relaxed_in": "r²SCAN+U (U = 3 eV on Cu)", "starting_structure": "a calculated one from the Alexandria database"}, "ground_state": {"method": "r²SCAN+U", "program": "dft", "energy_above_hull_meV_per_atom": 10, "magnetic_order": "antiferromagnetic"}, "notes_on_the_results": {"notes": ["In this calculation it is an insulator.", "All of one atom's couplings add up to: Cu +112 meV. In such a sum each counts as positive where it favours this order. The model fades them out between 7 and 14 Å, and each sum is of the faded ones, though the chief couplings are given whole. In the model, parallel spins lie 98 meV per spin above this order, with the structure held.", "This order isn't quite stable in the model, but cooling it in UppASD finds nothing that is lower by a thousandth of its energy.", "In a classical Monte Carlo (UppASD) it orders at 24 K, against 433 K in mean field. Its couplings of over a twentieth of the strongest join the spins only into chains. The Monte Carlo's figure then rests on what little holds the order together, and on the shape of the sample that was simulated, so it isn't given as a value. Whether and where the real crystal orders would also depend on quantum fluctuations and on the anisotropy, which is left out.", "The magnons are from linear spin-wave theory without anisotropy. The long waves' speed in the slowest direction couldn't be settled."]}, "run_times": {"this_property": ["r²SCAN single point (24 atoms, 36 k-points, spin-polarised, light settings): 59 s on 16 vCPUs (Intel Xeon).", "r²SCAN single point with exchange couplings (24 atoms, 48 k-points, spin-polarised): 21 min on 16 vCPUs (Intel Xeon).", "UppASD, classical Heisenberg Monte Carlo temperature scan with the model's ground state and spin waves (4 spins and 224 couplings per cell, supercells of some thousands of spins): 19 s on 16 vCPUs (Intel Xeon).", "Together these used 6.0 vCPU-hours."]}}